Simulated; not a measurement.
{"formula": "Eu2FeVO6", "space_group": "P2_1/c", "property": "magnetic ground state among collinear orders", "method": {"name": "r²SCAN+U (U = 2.5 eV on Fe and 1 eV on V)", "program": "dft", "known_error": "On oxides and halides with a U in our tests, it told rightly whether a magnet has a net moment or is an antiferromagnet in 158 of 184, missed measured ordered moments by 0.3 μB on average, and gave an order to 10 of 11 that really have none. Its competing phases and elements may have used any of our builds. Put on one zero, their energies agreed within 0.13 meV per atom in nine of ten, but about one magnetic run in fifty ended in another state."}, "notes": ["The moments are spins alone, and a site's is that within a sphere whose radius is about 0.4 of its atom's shortest bond.", "A label such as O1 counts that element's sites, in the structure's order.", "The polarisation is averaged over about 0.1 eV.", "r²SCAN can make the volume of a compound of divalent Eu 5% too small. It also binds trivalent Eu too weakly, by about 0.6 eV for each Eu atom beyond its usual error, in our test against measurement."], "caution": "Some of these results are doubtful; see the notes after them.", "values": {"magnetic_order": "ferrimagnetic", "kind_of_order_is_decided_in_this_method": true, "net_moment_μB_per_formula_unit": 9.0, "magnetisation_T": 0.91, "site_moments_μB": {"Eu": 6.31, "Fe": -3.94, "V": 0.76, "O1": -0.14, "O2": -0.12, "O3": -0.13}, "spin_polarisation_at_fermi_level_percent": 100, "whole_band_gap_of_the_insulating_spin_eV": 2.94, "list_of_orders": [{"order": "the ground state's order (spins opposed in all of the Fe–V pairs at 3.82 Å, all at 3.90 Å, none of the Eu–Eu pairs at 3.84 Å and all of the Eu–Fe pairs at 3.20 Å)", "energy_meV_per_magnetic_atom": -32}, {"order": "spins opposed in half of the Fe–V pairs at 3.82 Å, half at 3.90 Å, none of the Eu–Eu pairs at 3.84 Å and all of the Eu–Fe pairs at 3.20 Å", "energy_meV_per_magnetic_atom": -23}, {"order": "spins opposed in none of the Fe–V pairs at 3.82 Å, all at 3.90 Å, none of the Eu–Eu pairs at 3.84 Å and half of the Eu–Fe pairs at 3.20 Å", "energy_meV_per_magnetic_atom": -22}, {"order": "Eu opposed to Fe and V (spins opposed in none of the Fe–V pairs at 3.82 Å, none at 3.90 Å, none of the Eu–Eu pairs at 3.84 Å and all of the Eu–Fe pairs at 3.20 Å)", "energy_meV_per_magnetic_atom": -13.0}, {"order": "Eu and Fe opposed to V (spins opposed in all of the Fe–V pairs at 3.82 Å, all at 3.90 Å, none of the Eu–Eu pairs at 3.84 Å and none of the Eu–Fe pairs at 3.20 Å)", "energy_meV_per_magnetic_atom": -2.9}, {"order": "parallel spins", "energy_meV_per_magnetic_atom": 0}]}, "structure": {"cell": {"a": 5.459, "b": 5.535, "c": 9.41, "beta": 125.67}, "sites": [["Eu", "4e", 0.2579, 0.0387, 0.7497], ["Fe", "2a", 0, 0, 0], ["V", "2d", 0.5, 0, 0.5], ["O", "4e", 0.1882, 0.0162, 0.2596], ["O", "4e", 0.2515, 0.7066, 0.0383], ["O", "4e", 0.3316, 0.2133, 0.0379]], "relaxed_in": "r²SCAN+U (U = 2.5 eV on Fe and 1 eV on V)", "starting_structure": "a guess, made by putting other elements into another crystal's structure, and relaxing or resizing it with learned potentials"}, "ground_state": {"method": "r²SCAN+U", "program": "dft", "energy_above_hull_meV_per_atom": 0}, "notes_on_the_results": {"notes": ["By their coarse meshes of k-points, the list's energies can be several meV off.", "One compound that might be among its lowest competing phases, EuFe₅O₇ (structure by analogy, space group Cmcm, with 26 atoms in its primitive cell), went uncalculated, so the energy above the hull may be too low.", "The lowest calculated mixture of competing phases rests on the fitted energy of Fe, with which that metal's compounds are usually off by 0.1 eV for each of its atoms, and seldom by over 0.3. Alloys and other metal-rich compounds of Fe are left out in r²SCAN+U, and one of them might lower the mixture.", "Its Eu has a moment of about 6 μB, which marks it as trivalent, or nearly so. The real trivalent ion has no moment in its ground state, since its orbital moment, which is left out here, cancels its spin. r²SCAN+U also puts its one empty majority-spin 4f level at or just above the Fermi level, which closes any real gap or makes it far too narrow.", "Fe and V spins are opposed in all of the Fe–V pairs at 3.82 Å and in all at 3.89 Å. The pairs of Fe and V spins that O bridges at over 140° are Fe–O–V at 3.82 Å (156°) and 3.89 Å (155°), all opposed.", "This is the lowest state found from 49 collinear starts. The list's distances and energies, per Eu or Fe or V atom, are from rougher runs with fewer k-points, on the structure relaxed from parallel spins. With the two compared states relaxed and with the full k-points, this state lies 35 meV per Eu or Fe or V atom below parallel spins. The list leaves out further states, from −22 up.", "The electrons with a U may settle in several states, and this is the lowest that a search found in this cell.", "It is a half-metal, with its gap in the minority spin. r²SCAN puts europium's filled 4f states too high, which often closes a gap, and then makes its magnetic order and spin polarisation unreliable. In that functional the crystal's electrons nearly fill whole bands, so the real one may well be a semiconductor."]}}